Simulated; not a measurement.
{"formula": "ScRh2Sn2", "space_group": "Pmmn", "property": "plasma frequency and Fermi velocity", "method": {"name": "r²SCAN", "program": "The DFT code and BoltzTraP2 26.3.1", "known_error": "In our tests on 28 metals, its plasma frequencies missed the measured ones by 13% in the median and were mostly too high, most of all in the magnets Fe and FeSn, at 1.7 and 2.6 times the measured."}, "notes": ["BoltzTraP2 interpolated the bands from 480 irreducible k-points. The sums over the Fermi surface are at 300 K, without spin–orbit coupling. The plasma frequency is Drude's, unscreened. All electrons are taken to have one mean free path λ, which isn't calculated. Correlations that make electrons heavier are left out."], "structure": {"origin_choice": 2, "cell": {"a": 4.374, "b": 4.485, "c": 9.747}, "sites": [["Sc", "2a", 0.25, 0.25, 0.1744], ["Rh", "2b", 0.25, 0.75, 0.0003], ["Rh", "2b", 0.25, 0.75, 0.3317], ["Sn", "2a", 0.25, 0.25, 0.495], ["Sn", "2a", 0.25, 0.25, 0.8284]], "relaxed_in": "r²SCAN", "starting_structure": "a calculated one from the Alexandria database"}, "values": {"plasma_frequency_eV": 3.8, "rms_fermi_velocity_1e5_m_per_s": 5.95, "resistivity_times_mean_free_path_1e-16_ohm_m2": 21.7, "lowest_plasma_frequency_eV": 2.59, "highest_plasma_frequency_eV": 4.5, "resistivity_times_mean_free_path_along_best_axis_1e-16_ohm_m2": 16.1, "resistivity_times_mean_free_path_along_worst_axis_1e-16_ohm_m2": 45.8}, "ground_state": {"method": "r²SCAN", "program": "dft", "energy_above_hull_meV_per_atom": 25, "magnetic_order": "none"}, "notes_on_the_results": {"notes": ["The plasma frequency is 4.50 eV along b, 4.05 along a and 2.59 along c, with a root mean square of 3.80. On their own k-mesh, these sums have 0.30 states per eV and atom at the Fermi level.", "The resistivity times λ is 16.1 × 10⁻¹⁶ Ω m² along b, 18.4 along a and 45.8 along c, with a harmonic mean of 21.7."]}, "run_times": {"this_property": ["r²SCAN single point with band energies, 5 runs (10 atoms, 252 k-points): from 9 s (bands at 82 k-points) to 24 s (bands at 320 k-points) on 16 vCPUs (AMD EPYC), summing to 77 s.", "BoltzTraP2, band interpolation and Boltzmann transport, 3 runs (10 atoms, 7 bands): from 4 s (82 irreducible k-points) to 5 s (480 irreducible k-points) on 4 vCPUs (Intel Xeon), summing to 14 s.", "Together these used 21 vCPU-minutes."]}}